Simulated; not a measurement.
{"formula": "Mn2HfTiO6", "space_group": "R3", "property": "magnetocrystalline anisotropy and orbital moments", "method": {"name": "r²SCAN with spin–orbit coupling, by second variation with a local stand-in for r²SCAN's exchange–correlation kernel in the spins' response", "program": "dft", "known_error": "On insulators with first-row d³ or high-spin d⁵ ions in our tests, it missed the measured anisotropy by up to 0.35 meV per magnetic atom."}, "notes": ["With so heavy an element, second variation can be a third off a self-consistent result.", "The finest k-mesh has 784 points, with 73 empty bands and a smearing of 0.05 eV.", "The anisotropy is for 0 K, and includes the dipolar energy.", "The remaining notes are on the crystal's structure and ground state.", "In our tests on oxides of divalent Mn or Ni, the gap in r²SCAN with a U was mostly too narrow, by up to 1.8 eV.", "r²SCAN+U can choose the wrong magnetic order, or give one to a crystal that really has none."], "caution": "Some of these results are doubtful; see the notes after them.", "structure": {"cell": {"a": 5.298, "c": 14.039}, "sites": [["Mn", "3a", 0, 0, 0], ["Mn", "3a", 0, 0, 0.4982], ["Hf", "3a", 0, 0, 0.7177], ["Ti", "3a", 0, 0, 0.2178], ["O", "9b", 0.0483, 0.3365, 0.2829], ["O", "9b", 0.0561, 0.6976, 0.7864]], "relaxed_in": "r²SCAN+U (U = 1.7 eV on Mn and 1.4 eV on Ti)", "starting_structure": "a calculated one from the Alexandria database"}, "values": {"anisotropy_constant_MJ_per_m3": -0.18, "anisotropy_energy_meV_per_magnetic_atom": -0.065, "easy_plane_at_right_angles_to": "c", "direction_is_clear_of_the_known_error": false}, "ground_state": {"method": "r²SCAN+U", "program": "dft", "energy_above_hull_meV_per_atom": 36, "magnetic_order": "ferrimagnetic"}, "notes_on_the_results": {"notes": ["In the calculated order, spins are opposed in all of the Mn1–Mn2 pairs at 3.84 Å and in all at 3.87 Å. An element's sites are numbered as they come in the structure. The real crystal's pattern can be another.", "Spin–orbit coupling is added to the collinear state by second variation. In r²SCAN the spin moments within atomic spheres are Mn1 4.12, Mn2 −4.10, Ti 0.04 μB. This calculation leaves out the U, so its moments and gap differ from the ground state's. Without spin–orbit coupling, and on a rough k-mesh, the gap is about 2.0 eV.", "The spins come out lying in the plane at right angles to c. Along c they cost 0.065 meV per magnetic atom more, so K = −0.184 MJ/m³. In our tests on insulators semilocal functionals have missed by as much as this K, so which direction is easiest is in some doubt.", "In meV per magnetic atom, the energy along a less that along c is made of −0.056 from spin–orbit coupling in second variation and −0.009 from the dipolar fields of every atom's moment, an anion's too (without a sample's shape). Half the change in each element's spin–orbit energy is Mn −0.030, Hf −0.027, Ti −0.005, O +0.004. That splits what two elements cause together equally between them, and would add up to the first part if second order were exact.", "Orbital moments within atomic spheres are all under 0.002 μB.", "The remaining notes are on the crystal's structure and ground state.", "Its opposed Mn moments are equal, as in an antiferromagnet, and it counts as ferrimagnetic only because no symmetry relates their sites."]}, "run_times": {"this_property": ["r²SCAN single point with force-theorem magnetic anisotropy (10 atoms, 98 k-points, spin-polarised): 43 s on 4 vCPUs (AMD EPYC).", "r²SCAN single point with force-theorem magnetic anisotropy (10 atoms, 98 k-points, 784-point k-mesh for the non-self-consistent bands, spin-polarised): 50 s on 16 vCPUs (AMD EPYC).", "pymatgen, Ewald sums of magnetic dipoles: 1 s on 4 vCPUs (AMD EPYC).", "Together these used 16 vCPU-minutes."]}}